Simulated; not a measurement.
{"formula": "FeCoRuGe", "space_group": "F-43m", "property": "magnetic moments under pressure", "method": {"name": "r²SCAN, from cells of slightly less and more volume with the shape and atoms relaxed, at 0 K", "program": "dft", "known_error": "In our tests of r²SCAN on three strongly magnetic metals, the net moment's fall with pressure was within 12% of the measured one in two of them, but three times too small in YFe₂, and in 29 crystals whose d ln m/d ln V was 1 or more, another meta-GGA found no magnetic order in half, and typically differed by a factor of two in the rest."}, "notes": ["The remaining notes are on the crystal's structure and ground state.", "r²SCAN puts the magnetic metals Cr, Fe and Co too low in energy beside many of their compounds, so one that has been made can seem unstable, most of all where that element is among its competing phases.", "r²SCAN can give a metal moments that are too large, or that the real one lacks, and can choose the wrong order."], "structure": {"cell": {"a": 5.851}, "sites": [["Fe", "4a", 0, 0, 0], ["Co", "4c", 0.25, 0.25, 0.25], ["Ru", "4d", 0.75, 0.75, 0.75], ["Ge", "4b", 0.5, 0.5, 0.5]], "relaxed_in": "r²SCAN", "starting_structure": "a calculated one from the Open Quantum Materials Database"}, "values": {"log_moment_slope_with_log_volume": 0.22, "hydrostatic_bulk_modulus_GPa": 223}, "ground_state": {"method": "r²SCAN", "program": "dft", "energy_above_hull_meV_per_atom": 47, "magnetic_order": "ferromagnetic"}, "notes_on_the_results": {"notes": ["With 2% less and more volume (steps of 0.02 in ln V), and the shape and atoms relaxed, in the same magnetic order, the pressure changes by +4.68 and −4.24 GPa, which is a bulk modulus of 223 GPa.", "The integral of the spin density's size, which is 1.39 μB per atom, changes by −0.43% when squeezed and by +0.43% when stretched, so d ln m/d ln V is 0.22. The net moment doesn't change."]}, "run_times": {"this_property": ["r²SCAN relaxation in a fixed cell, 3 runs (4 atoms, 16×16×16 k-mesh, spin-polarised, 1 step): 7 to 8 s each on 16 vCPUs (AMD EPYC), summing to 22 s."]}}